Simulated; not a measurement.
{"molecule": "MoCp(NH2)", "what": "How amido(cyclopentadienyl)molybdenum ionises, takes up an electron and breaks into ions, in the gas", "formula": "C5H7MoN", "ligands": {"Cp": "cyclopentadienyl", "NH2": "amido"}, "about": "Each species is calculated as one molecule in vacuum, in its lowest form found. Molecules are chosen to fill series, and some have never been made.", "series": ["The ions of MCp(NH2), in the gas", "The ions of Mo(NH2)X, in the gas", "The ions of MoCpX, in the gas", "The ions of MoCpₙ(NH2), in the gas", "The ions of MoCp₂₋ₙ(NH2)ₙ, in the gas", "The ions of MoCp(NH2)ₙ, in the gas", "Ions by the loss of Cp from MCp(NH2), in the gas", "Ions by the loss of X from Mo(NH2)X, in the gas", "Ions by the loss of Cp from MoCpX, in the gas", "Ions by the loss of Cp from MoCp(NH2)ₙ, in the gas", "Ions by the loss of NH2 from MCp(NH2), in the gas", "Ions by the loss of NH2 from Mo(NH2)X, in the gas", "Ions by the loss of X from MoCpX, in the gas", "Ions by the loss of NH2 from MoCpₙ(NH2), in the gas"], "method": {"program": "PySCF 2.15.1, with density fitting. Our own code converges most of its orbitals, by direct minimisation, moves the atoms, and does some of its sums in a faster order.", "structures": "Relaxed in ωB97X-D3(BJ) and def2-TZVP (def2-SVP on C and H past 12 atoms), with core potentials beyond Kr, and with diffuse s and p functions for an anion. Differences of its forces gave the harmonic vibrations. Hirshfeld's charges and spins rest on spherical, spin-restricted Hartree–Fock atoms in their ground configurations, with fractional fillings.", "search": "A neutral's shapes, conformers and spins were searched with the learned potential OrbMol-v2, and then with DFT. Each ion was relaxed in its likely spins, first in def2-SVP, from the neutral's structure, from forms that the potential proposed and, with up to 8 atoms, from stretched and bent ones. It's the lowest form that any start reached, even if its bonds changed. Other isomers weren't searched for, and may lie lower.", "energies": "Differences of single points on those structures, with all electrons and scalar relativity (X2C), in x2c-TZVPPall with diffuse s, p and d functions (on H, x2c-TZVPall with a diffuse s). Each electronic state is the lowest found in ωB97X-D3(BJ), and the other methods start from it. Open shells are unrestricted, and so is a singlet where that was found to lower it. The main method is ωB97M-V, whose VV10 term is added after convergence, and B2GP-PLYP is a double hybrid. Each species has the spin that is lowest in ωB97M-V, unless all three other functionals put another lower. PBE0, and r²SCAN more so, tend to spread a hole or an extra electron too widely, which makes such ions too stable. An anion counts only if it holds its electron, in ωB97M-V and at its own structure, since the energy of one that doesn't depends on the basis.", "CCSD(T)": "On BHandHLYP's determinant of the same state, in x2c-QZVPPall with diffuse s to f functions (on H, x2c-TZVPPall with diffuse s and p). The empty orbitals are cut to the natural ones with fillings over about 10⁻⁴, and MP2 adds the rest. The valence is correlated, with the outer core of groups 1 to 12 and the filled d shell of groups 13 and 14. It isn't extrapolated to a complete basis.", "shared_terms": "Every method's value includes the same spin–orbit shift, from two-component X2C with Boettger's screening, in a split-valence basis, with 30% exact and 70% non-collinear Slater exchange, whose spin part is scaled where a transition metal's spin would otherwise change. In tests that scaling itself lowered a state by up to 0.14 eV (2% of an ionisation energy), and which states had it isn't recorded. The shift can also miss much of a degenerate level's lowering, which matters most in small radicals of heavy metals. Adiabatic values and thresholds are for 0 K, with the same unscaled zero-point energies. Vertical ones have none. An affinity is positive where the anion lies below the neutral.", "neutrals_whose_search_was_refined_in_PBE0-D3(BJ)_in_dft": ["Cp", "NH2"]}, "checks_against_measurements": ["On 24 measured vertical ionisation energies of transition metals' compounds (d⁰ and d¹⁰ halides and oxides, metallocenes and two carbonyls), ωB97M-V is off by a mean of 0.22 eV (2.3%), which passes the limit of 5% that was set beforehand, as do its trends. It had no case like this one, so this counts as unchecked.", "On 23 measured adiabatic ionisation energies of transition metals' compounds (small oxides, carbonyls, Cp compounds and three monofluorides), ωB97M-V is off by a mean of 0.22 eV (2.9%), which passes the limit of 5% that was set beforehand, as do its trends. It had no case like this one, so this counts as unchecked.", "On 36 measured adiabatic electron affinities of transition metals' compounds (mostly oxides and carbonyls, with only two halides), ωB97M-V is off by a mean of 0.20 eV (9.8%), which passes the limit of 12% that was set beforehand, as do its trends. It had no case like this one, so this counts as unchecked.", "On 14 measured vertical detachment energies (two thirds of them of metal halides' closed-shell anions), ωB97M-V is off by a mean of 0.13 eV (2.7%), but that is too few to judge. It gave no value for 1 more. Its mean signed error is -2.0%, and its largest is 0.22 eV. Its differences between related molecules are 17% off, and 5 of the 5 that are clearly not zero have the right sign. The other methods' mean errors are PBE0-D3(BJ) 11.1% on 14, r²SCAN-D4 15.0% on 14, B2GP-PLYP-D3(BJ) 5.4% on 14, CCSD(T) 1.2% on 14.", "On 16 measured thresholds of dissociative ionisation (of halomethanes, three hydrides and three carbonyls), ωB97M-V is off by a mean of 0.25 eV (2.1%), which passes the limit of 3% that was set beforehand, as do its trends. It had no case like this one, so this counts as unchecked.", "Vertical affinities and the other thresholds have no check of their own."], "check_of_the_search": "120 of these molecules, of up to 25 atoms, were drawn at random and calculated again from other starts, with twice the search. Of 63 main-group ones, 59 kept their ionisation energies and adiabatic affinity within 0.05 eV (about 0.5% of an ionisation energy), and in 1 a value changed by over 0.2 eV or only one search found the ion. Of 57 with a transition metal, 54 kept their ionisation energies and adiabatic affinity within 0.05 eV (about 0.5% of an ionisation energy), and in none a value changed by over 0.2 eV or only one search found the ion.", "check_in_a_second_code": "Psi4 1.11 repeated ωB97M-V's single points for 56 small molecules drawn at random, from its own first guess and with no search for the electronic state. Of 99 adiabatic ionisation energies and affinities, 88 agree within 0.02 eV (about 0.2% of an ionisation energy, or 1% of an affinity), and 9 differ by over 0.1 eV. In 8 of those Psi4's total energies are the higher, as they would be if it stopped in a higher state. The median difference is 0.3 meV. ", "doubts": ["Some of these results are doubtful; see the notes after them."], "ionisation": {"vertical_ionisation_energy": {"eV": {"ωB97M-V": 6.2, "PBE0-D3(BJ)": 6.08, "r²SCAN-D4": 6.07, "B2GP-PLYP-D3(BJ)": 6.19, "CCSD(T)": 6.22}, "agreement": "They agree on its sign, and span 0.15 eV (2% of ωB97M-V's).", "of_which_eV": {"spin–orbit": 0.0}}, "adiabatic_ionisation_energy": {"eV": {"ωB97M-V": 6.0, "PBE0-D3(BJ)": 5.91, "r²SCAN-D4": 5.91, "B2GP-PLYP-D3(BJ)": 6.02, "CCSD(T)": 6.05}, "agreement": "They agree on its sign, and span 0.14 eV (2% of ωB97M-V's).", "of_which_eV": {"zero-point": 0.06, "spin–orbit": 0.0}}, "the_ion's_relaxation_from_the_neutral's_structure_in_ωB97M-V_eV": -0.25, "the_orbital_that_is_emptied_in_ωB97M-V": {"percent_on": {"Mo 4d": 83, "C 2p": 16}, "rms_radius_Å": 1.5, "without_that_electron_it_is_a": "quartet"}}, "attachment": {"vertical_electron_affinity": {"eV": {"ωB97M-V": 0.25, "PBE0-D3(BJ)": 0.17, "r²SCAN-D4": 0.24, "B2GP-PLYP-D3(BJ)": 0.01, "CCSD(T)": 0.37}, "agreement": "They leave its sign open, as one is within 0.05 eV of zero, and span 0.36 eV (144% of ωB97M-V's).", "of_which_eV": {"spin–orbit": 0.0}}, "adiabatic_electron_affinity": {"eV": {"ωB97M-V": 0.37, "PBE0-D3(BJ)": 0.26, "r²SCAN-D4": 0.34, "B2GP-PLYP-D3(BJ)": 0.12, "CCSD(T)": 0.54}, "agreement": "They agree on its sign, and span 0.42 eV (114% of ωB97M-V's).", "of_which_eV": {"zero-point": 0.07, "spin–orbit": 0.0}}, "anion's_vertical_detachment_energy": {"eV": {"ωB97M-V": 0.38, "PBE0-D3(BJ)": 0.28, "r²SCAN-D4": 0.34, "B2GP-PLYP-D3(BJ)": 0.12, "CCSD(T)": 0.54}, "agreement": "They agree on its sign, and span 0.42 eV (111% of ωB97M-V's).", "of_which_eV": {"spin–orbit": 0.0}}, "the_ion's_relaxation_from_the_neutral's_structure_in_ωB97M-V_eV": -0.05, "the_extra_electron's_orbital_in_the_relaxed_anion_in_ωB97M-V": {"percent_on": {"Mo 4d": 54, "Mo 5s": 36, "H 1s": 4}, "rms_radius_Å": 2.0, "without_that_electron_it_is_a": "triplet"}}, "breaking": {"a_threshold_is": "The least energy that an electron has to bring, for two parts at rest in their lowest forms. An ion can appear later than that, since no barrier or rate of breaking is calculated, and attachment happens only at the molecule's resonances, which aren't calculated either. A negative threshold means that the step gives out energy. To break a bond into neutrals or an ion pair, an electron usually has to excite the molecule first, which can take several eV more than the energy given. Only the breaks that are listed were calculated, and another, such as one within a ligand or the loss of H2 or HX, may need less.", "breaks": [{"parts": [{"species": "Mo(NH2)", "name": "amidomolybdenum", "spins": {"Mo(NH2)": "sextet", "Mo(NH2)⁺": "quintet", "Mo(NH2)⁻": "quintet"}, "in_ωB97M-V_eV": {"adiabatic ionisation energy": 6.75, "adiabatic electron affinity": 0.61}}, {"species": "Cp", "name": "cyclopentadienyl radical", "spins": {"Cp": "doublet", "Cp⁺": "triplet", "Cp⁻": "singlet"}, "in_ωB97M-V_eV": {"adiabatic ionisation energy": 8.32, "adiabatic electron affinity": 1.78}}], "thresholds": [{"bond dissociation energy at 0 K": "MoCp(NH2) → Mo(NH2) + Cp", "eV": {"ωB97M-V": 3.86, "PBE0-D3(BJ)": 3.74, "r²SCAN-D4": 3.58, "B2GP-PLYP-D3(BJ)": 4.14, "CCSD(T)": 4.05}, "agreement": "They agree on its sign, and span 0.56 eV (15% of ωB97M-V's).", "of_which_eV": {"zero-point": -0.18, "spin–orbit": 0.01}}, {"dissociative ionisation": "e⁻ + MoCp(NH2) → Mo(NH2)⁺ + Cp + 2 e⁻", "eV": {"ωB97M-V": 10.61, "PBE0-D3(BJ)": 10.51, "r²SCAN-D4": 10.36, "B2GP-PLYP-D3(BJ)": 10.86, "CCSD(T)": 10.76}, "agreement": "They agree on its sign, and span 0.50 eV (5% of ωB97M-V's).", "of_which_eV": {"zero-point": -0.14, "spin–orbit": 0.0}, "dissociation_energy_of_MoCp(NH2)⁺_into_these_in_ωB97M-V_eV": 4.61}, {"dissociative ionisation": "e⁻ + MoCp(NH2) → Mo(NH2) + Cp⁺ + 2 e⁻", "eV": {"ωB97M-V": 12.18, "PBE0-D3(BJ)": 11.98, "r²SCAN-D4": 11.78, "B2GP-PLYP-D3(BJ)": 12.32, "CCSD(T)": 12.44}, "agreement": "They agree on its sign, and span 0.66 eV (5% of ωB97M-V's).", "of_which_eV": {"zero-point": -0.1, "spin–orbit": 0.01}, "dissociation_energy_of_MoCp(NH2)⁺_into_these_in_ωB97M-V_eV": 6.18}, {"dissociative attachment": "e⁻ + MoCp(NH2) → Mo(NH2)⁻ + Cp", "eV": {"ωB97M-V": 3.25, "PBE0-D3(BJ)": 3.34, "r²SCAN-D4": 3.18, "B2GP-PLYP-D3(BJ)": 3.62, "CCSD(T)": 3.36}, "agreement": "They agree on its sign, and span 0.44 eV (14% of ωB97M-V's).", "of_which_eV": {"zero-point": -0.18, "spin–orbit": 0.0}, "dissociation_energy_of_MoCp(NH2)⁻_into_these_in_ωB97M-V_eV": 3.63}, {"dissociative attachment": "e⁻ + MoCp(NH2) → Mo(NH2) + Cp⁻", "eV": {"ωB97M-V": 2.08, "PBE0-D3(BJ)": 2.01, "r²SCAN-D4": 1.89, "B2GP-PLYP-D3(BJ)": 2.3, "CCSD(T)": 2.23}, "agreement": "They agree on its sign, and span 0.41 eV (20% of ωB97M-V's).", "of_which_eV": {"zero-point": -0.18, "spin–orbit": 0.01}, "dissociation_energy_of_MoCp(NH2)⁻_into_these_in_ωB97M-V_eV": 2.45}, {"ion pair": "e⁻ + MoCp(NH2) → Mo(NH2)⁺ + Cp⁻ + e⁻", "eV": {"ωB97M-V": 8.83, "PBE0-D3(BJ)": 8.78, "r²SCAN-D4": 8.68, "B2GP-PLYP-D3(BJ)": 9.02, "CCSD(T)": 8.95}, "agreement": "They agree on its sign, and span 0.34 eV (4% of ωB97M-V's).", "of_which_eV": {"zero-point": -0.14, "spin–orbit": 0.0}}]}, {"parts": [{"species": "MoCp", "name": "(cyclopentadienyl)molybdenum", "spins": {"MoCp": "sextet", "MoCp⁺": "triplet", "MoCp⁻": "septet"}, "in_ωB97M-V_eV": {"adiabatic ionisation energy": 5.75, "adiabatic electron affinity": 0.94}}, {"species": "NH2", "name": "amino radical", "spins": {"NH2": "doublet", "NH2⁺": "triplet", "NH2⁻": "singlet"}, "in_ωB97M-V_eV": {"adiabatic ionisation energy": 11.11, "adiabatic electron affinity": 0.67}}], "thresholds": [{"bond dissociation energy at 0 K": "MoCp(NH2) → MoCp + NH2", "eV": {"ωB97M-V": 4.25, "PBE0-D3(BJ)": 4.17, "r²SCAN-D4": 4.08, "B2GP-PLYP-D3(BJ)": 4.42, "CCSD(T)": 4.39}, "agreement": "They agree on its sign, and span 0.34 eV (8% of ωB97M-V's).", "of_which_eV": {"zero-point": -0.17, "spin–orbit": -0.01}}, {"dissociative ionisation": "e⁻ + MoCp(NH2) → MoCp⁺ + NH2 + 2 e⁻", "eV": {"ωB97M-V": 9.99, "PBE0-D3(BJ)": 9.96, "r²SCAN-D4": 10.02, "B2GP-PLYP-D3(BJ)": 10.05, "CCSD(T)": 10.15}, "agreement": "They agree on its sign, and span 0.19 eV (2% of ωB97M-V's).", "of_which_eV": {"zero-point": -0.14, "spin–orbit": -0.01}, "dissociation_energy_of_MoCp(NH2)⁺_into_these_in_ωB97M-V_eV": 3.99}, {"dissociative ionisation": "e⁻ + MoCp(NH2) → MoCp + NH2⁺ + 2 e⁻", "eV": {"ωB97M-V": 15.35, "PBE0-D3(BJ)": 15.27, "r²SCAN-D4": 15.17, "B2GP-PLYP-D3(BJ)": 15.5, "CCSD(T)": 15.51}, "agreement": "They agree on its sign, and span 0.34 eV (2% of ωB97M-V's).", "of_which_eV": {"zero-point": -0.23, "spin–orbit": -0.01}, "dissociation_energy_of_MoCp(NH2)⁺_into_these_in_ωB97M-V_eV": 9.35}, {"dissociative attachment": "e⁻ + MoCp(NH2) → MoCp⁻ + NH2", "eV": {"ωB97M-V": 3.3, "PBE0-D3(BJ)": 3.21, "r²SCAN-D4": 3.02, "B2GP-PLYP-D3(BJ)": 3.47, "CCSD(T)": 3.27}, "agreement": "They agree on its sign, and span 0.45 eV (14% of ωB97M-V's).", "of_which_eV": {"zero-point": -0.19, "spin–orbit": 0.01}, "dissociation_energy_of_MoCp(NH2)⁻_into_these_in_ωB97M-V_eV": 3.67}, {"dissociative attachment": "e⁻ + MoCp(NH2) → MoCp + NH2⁻", "eV": {"ωB97M-V": 3.58, "PBE0-D3(BJ)": 3.63, "r²SCAN-D4": 3.55, "B2GP-PLYP-D3(BJ)": 3.78, "CCSD(T)": 3.66}, "agreement": "They agree on its sign, and span 0.23 eV (6% of ωB97M-V's).", "of_which_eV": {"zero-point": -0.18, "spin–orbit": -0.01}, "dissociation_energy_of_MoCp(NH2)⁻_into_these_in_ωB97M-V_eV": 3.95}, {"ion pair": "e⁻ + MoCp(NH2) → MoCp⁺ + NH2⁻ + e⁻", "eV": {"ωB97M-V": 9.32, "PBE0-D3(BJ)": 9.42, "r²SCAN-D4": 9.48, "B2GP-PLYP-D3(BJ)": 9.41, "CCSD(T)": 9.43}, "agreement": "They agree on its sign, and span 0.16 eV (2% of ωB97M-V's).", "of_which_eV": {"zero-point": -0.15, "spin–orbit": -0.01}}]}], "notes": ["In ωB97M-V the lowest dissociative ionisation here is e⁻ + MoCp(NH2) → MoCp⁺ + NH2 + 2 e⁻, at 9.99 eV. It's the lowest in the other methods too.", "In ωB97M-V the lowest dissociative attachment here is e⁻ + MoCp(NH2) → Mo(NH2) + Cp⁻, at 2.08 eV. It's the lowest in the other methods too."]}, "structures": [{"species": "MoCp(NH2)", "spin": "triplet", "⟨S²⟩_in_ωB97M-V": 2.01, "spins_relaxed": ["singlet", "triplet", "quintet"], "electronic_energies_of_other_low_spins_over_this_one_eV": {"singlet": {"ωB97M-V": 0.23, "PBE0-D3(BJ)": 0.24, "r²SCAN-D4": 0.24, "B2GP-PLYP-D3(BJ)": 0.23, "note": "This is a mixture of spins (⟨S²⟩ is 1.00 in ωB97M-V), so the pure singlet's gap may differ much. It's probably about twice as large."}, "quintet": {"ωB97M-V": 0.27, "PBE0-D3(BJ)": 0.2, "r²SCAN-D4": 0.18, "B2GP-PLYP-D3(BJ)": 0.33}}, "starts_relaxed": {"by the learned potential": 102, "by DFT": 3}, "in_ωB97X-D3(BJ)": {"parts": [{"part": "Mo", "count": 1, "Hirshfeld_charge_e": 0.41, "Hirshfeld_spin": 1.76}, {"part": "Cp", "count": 1, "distances_Å": {"Mo–C": [2.136, 2.207, 2.212, 2.325, 2.328]}, "Hirshfeld_charge_e": -0.2, "Hirshfeld_spin": 0.19}, {"part": "NH2", "count": 1, "distances_Å": {"Mo–N": 1.972}, "Hirshfeld_charge_e": -0.21, "Hirshfeld_spin": 0.05}], "angles_degrees": {"Cp–Mo–N": [166]}, "zero_point_energy_eV": 2.942, "atoms_Å": "Mo 0.000 0.000 0.000; C 0.002 -2.152 -0.490; C 0.518 -1.343 -1.579; C 1.757 -0.750 -1.114; C 1.982 -1.200 0.220; C 0.919 -2.050 0.599; H -0.891 -2.776 -0.516; H 0.125 -1.303 -2.594; H 2.429 -0.120 -1.697; H 2.809 -0.898 0.863; H 0.795 -2.508 1.581; N -1.235 1.538 0.024; H -1.824 1.946 -0.688; H -1.357 2.070 0.882"}}, {"species": "MoCp(NH2)⁺", "spin": "quartet", "⟨S²⟩_in_ωB97M-V": 3.77, "spins_relaxed": ["doublet", "quartet"], "electronic_energies_of_other_low_spins_over_this_one_eV": {"doublet": {"ωB97M-V": 0.41, "PBE0-D3(BJ)": 0.48, "r²SCAN-D4": 0.46, "B2GP-PLYP-D3(BJ)": 0.46, "note": "This is a mixture of spins (⟨S²⟩ is 1.15 in ωB97M-V), so the pure doublet's gap may differ much."}}, "starts_relaxed": {"by the learned potential": 44, "by DFT": 4}, "in_ωB97X-D3(BJ)": {"parts": [{"part": "Mo", "count": 1, "Hirshfeld_charge_e": 0.77, "Hirshfeld_spin": 2.73}, {"part": "Cp", "count": 1, "distances_Å": {"Mo–C": [2.254, 2.259, 2.326, 2.333, 2.369]}, "Hirshfeld_charge_e": 0.28, "Hirshfeld_spin": 0.22}, {"part": "NH2", "count": 1, "distances_Å": {"Mo–N": 1.919}, "Hirshfeld_charge_e": -0.05, "Hirshfeld_spin": 0.06}], "angles_degrees": {"Cp–Mo–N": [155]}, "zero_point_energy_eV": 3.001, "atoms_Å": "Mo 0.000 0.000 0.000; C -0.207 -2.194 -0.472; C 0.378 -1.543 -1.607; C 1.669 -1.076 -1.223; C 1.881 -1.434 0.135; C 0.730 -2.125 0.601; H -1.187 -2.674 -0.441; H -0.078 -1.438 -2.593; H 2.367 -0.532 -1.862; H 2.767 -1.199 0.726; H 0.583 -2.525 1.605; N -1.450 1.256 0.046; H -2.374 1.218 -0.374; H -1.369 2.138 0.553"}}, {"species": "MoCp(NH2)⁻", "spin": "doublet", "⟨S²⟩_in_ωB97M-V": 0.77, "spins_relaxed": ["doublet", "quartet", "sextet"], "electronic_energies_of_other_low_spins_over_this_one_eV": {"quartet": {"ωB97M-V": 0.38, "PBE0-D3(BJ)": 0.15, "r²SCAN-D4": 0.17, "B2GP-PLYP-D3(BJ)": 0.06}}, "starts_relaxed": {"by the learned potential": 66, "by DFT": 6}, "in_ωB97X-D3(BJ)": {"parts": [{"part": "Mo", "count": 1, "Hirshfeld_charge_e": 0.05, "Hirshfeld_spin": 0.88}, {"part": "Cp", "count": 1, "distances_Å": {"Mo–C": [2.142, 2.218, 2.228, 2.349, 2.354]}, "Hirshfeld_charge_e": -0.7, "Hirshfeld_spin": 0.12}, {"part": "NH2", "count": 1, "distances_Å": {"Mo–N": 1.972}, "Hirshfeld_charge_e": -0.35, "Hirshfeld_spin": -0.01}], "angles_degrees": {"Cp–Mo–N": [168]}, "zero_point_energy_eV": 2.874, "atoms_Å": "Mo 0.000 0.000 0.000; C 0.043 -2.178 -0.418; C 0.585 -1.394 -1.517; C 1.811 -0.773 -1.042; C 2.005 -1.193 0.309; C 0.941 -2.039 0.686; H -0.820 -2.843 -0.455; H 0.228 -1.402 -2.549; H 2.513 -0.182 -1.631; H 2.807 -0.859 0.969; H 0.798 -2.464 1.681; N -1.244 1.530 0.009; H -1.921 2.137 -0.424; H -1.123 1.861 0.981"}}], "notes_on_the_results": {"doubts": ["CCSD(T) is unsure, since its triples move it by 0.66 eV for e⁻ + MoCp(NH2) → Mo(NH2) + Cp⁺ + 2 e⁻.", "In the reference determinant of CCSD(T), MoCp(NH2)⁻ is a mixture of spins (⟨S²⟩ is 0.99, against 0.75 for a pure doublet), which makes CCSD(T) and B2GP-PLYP-D3(BJ) less sure.", "In B2GP-PLYP-D3(BJ), MoCp(NH2)⁻ slid away from the electronic state that it started in.", "Mo(NH2) keeps 1 imaginary mode, of up to 197i cm⁻¹, which pushing the atoms that way didn't remove.", "In the reference determinant of CCSD(T), MoCp(NH2)⁻ at the neutral's structure is a mixture of spins (⟨S²⟩ is 1.29, against 0.75 for a pure doublet), which makes CCSD(T) and B2GP-PLYP-D3(BJ) less sure.", "In B2GP-PLYP-D3(BJ), MoCp(NH2)⁻ at the neutral's structure slid away from the electronic state that it started in."]}, "run_times": ["search over shapes, conformers and spins, with the learned potential OrbMol-v2, 3 runs (4 to 14 atoms): 16 to 128 s each on 4 vCPUs (AMD EPYC).", "ωB97X-D3(BJ) relaxations of a neutral species, with its vibrations, and its single points in four functionals and with spin–orbit coupling, and its ions at that structure, its Hartree–Fock orbitals and its dipole in small fields, in PySCF, 2 runs (11 to 14 atoms): 1,666 to 1,781 s each on 8 vCPUs (AMD EPYC, Intel Xeon).", "CCSD(T) in a quadruple-zeta basis, in PySCF, 12 runs (11 to 14 atoms): 1,171 to 9,939 s each on 16 vCPUs (AMD EPYC, Intel Xeon).", "search over the ions' shapes, conformers and spins, with the learned potential OrbMol-v2, 5 runs (3 to 14 atoms): 15 to 164 s each on 4 vCPUs (AMD EPYC, Intel Xeon).", "ωB97X-D3(BJ) relaxations of a cation, with its vibrations, and its single points in four functionals and with spin–orbit coupling, in PySCF, 2 runs (11 to 14 atoms): 1,072 to 1,416 s each on 8 vCPUs (AMD EPYC).", "ωB97X-D3(BJ) relaxations of an anion, with its vibrations, and its single points in four functionals and with spin–orbit coupling, in PySCF, 2 runs (11 to 14 atoms): 1,580 to 2,725 s each on 8 vCPUs (AMD EPYC, Intel Xeon).", "ωB97X-D3(BJ) relaxations of a neutral species, with its vibrations, and its single points in four functionals and with spin–orbit coupling, and its ions at that structure, its Hartree–Fock orbitals and its dipole in small fields, in PySCF, 3 runs (3 to 10 atoms): 36 to 519 s each on 4 vCPUs (AMD EPYC, Intel Xeon).", "CCSD(T) in a quadruple-zeta basis, in PySCF, 6 runs (4 to 10 atoms): 93 to 487 s each on 8 vCPUs (AMD EPYC, Intel Xeon).", "ωB97X-D3(BJ) relaxations of a cation, with its vibrations, and its single points in four functionals and with spin–orbit coupling, in PySCF, 3 runs (3 to 10 atoms): 22 to 537 s each on 4 vCPUs (AMD EPYC).", "ωB97X-D3(BJ) relaxations of an anion, with its vibrations, and its single points in four functionals and with spin–orbit coupling, in PySCF, 3 runs (3 to 10 atoms): 26 to 441 s each on 4 vCPUs (AMD EPYC, Intel Xeon).", "CCSD(T) in a quadruple-zeta basis, in PySCF, 3 runs (3 atoms): 9 to 10 s each on 4 vCPUs (AMD EPYC)."]}